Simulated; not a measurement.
{"formula": "NaAg2RhF6", "space_group": "R-3", "property": "Bader charges", "method": {"name": "r²SCAN, with Bader's analysis of the density", "program": "our DFT code", "known_error": "In our tests on over 100 crystals, our DFT code's and VASP's mean charges of an element differed by 0.01 e in the median, and by about 0.3 e at most, in perchlorates, where our DFT code's match a calculation with all the electrons."}, "notes": ["A Bader charge is not an oxidation state: in a salt it's usually smaller, and in an alloy it also counts how the atoms share the space.", "Our own script averages the atoms' charges, and gives any maximum of the density on a bond between two like atoms of a non-metal or metalloid to those atoms.", "The remaining notes are on the crystal's structure and ground state.", "r²SCAN puts Cu's and Ag's filled d levels too high, so such a compound's gap is typically 1 to 2 eV too narrow, and can close."], "values": {"mean_charges_e": {"Na": 0.91, "Ag": 0.8, "Rh": 1.66, "F": -0.69}, "mean_basin_volumes_Å3": {"Na": 7.5, "Ag": 19.2, "Rh": 11.5, "F": 12.8}}, "structure": {"cell": {"a": 5.836, "c": 13.632}, "sites": [["Na", "3a", 0, 0, 0], ["Ag", "6c", 0, 0, 0.2528], ["Rh", "3b", 0, 0, 0.5], ["F", "18f", 0.0271, 0.4173, 0.2476]], "relaxed_in": "r²SCAN", "starting_structure": "a calculated one from the Alexandria database"}, "ground_state": {"method": "r²SCAN", "program": "our DFT code", "energy_above_hull_meV_per_atom": 0, "magnetic_order": "none"}, "run_times": {"this_property": ["Our DFT code, r²SCAN single point with Bader charges (10 atoms, 7×7×7 k-mesh): 15 s on 4 vCPUs (Intel Xeon)."]}}